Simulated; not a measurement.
{"formula": "Sr4PSe2Br", "space_group": "P2/m", "property": "refractive index and optical absorption", "method": {"name": "r²SCAN+rVV10 by independent particles, moved to HSE06's gap, without excitons, local fields, phonons or spin–orbit coupling", "program": "dft", "known_error": "In our tests on 54 crystals with direct gaps over 1.2 eV, it missed the refractive index measured below the gap by 3% on average, while Abbe numbers were about a quarter too high, and absorption near the edge was often only half the measured."}, "notes": ["The onsets share the error of HSE06's gap. In our tests on 150 semiconductors to which it gave 1 to 4 eV, HSE06 missed the measured gap by 0.3 eV on average, and was up to about 1 eV too narrow in ionic ones."], "caution": "Some of these results are doubtful; see the notes after them.", "values": {"refractive_index_at_long_wavelengths": 2.28, "electronic_permittivity": 5.2, "refractive_index_at_589_nm": 2.53, "refractive_index_at_589_nm_by_polarisation": {"along b": 2.47, "at 38° from c": 2.51, "at 19° from a": 2.61}, "birefringence_at_long_wavelengths": 0.041, "birefringence_at_589_nm": 0.135, "abbe_number": null, "onset_of_direct_absorption_at_1_per_μm_eV": 1.78, "onset_above_band_gap_eV": 0.24, "onset_of_direct_absorption_at_10_per_μm_eV": 2.81, "direct_absorption_at_589_nm_per_μm": 1.7, "efficiency_of_an_ideal_solar_cell_0.5_μm_thick_by_direct_absorption_percent": 24.1}, "structure": {"cell": {"a": 7.626, "b": 4.434, "c": 7.641, "beta": 108.88}, "sites": [["Sr", "2m", 0.2571, 0, 0.7717], ["Sr", "2n", 0.243, 0.5, 0.233], ["P", "1a", 0, 0, 0], ["Se", "1e", 0.5, 0.5, 0], ["Se", "1g", 0.5, 0, 0.5], ["Br", "1f", 0, 0.5, 0.5]], "relaxed_in": "r²SCAN+rVV10", "starting_structure": "a calculated one from the Alexandria database"}, "ground_state": {"method": "r²SCAN+rVV10", "program": "dft", "energy_above_hull_meV_per_atom": 32, "magnetic_order": "none"}, "notes_on_the_results": {"notes": ["Every transition is moved up by 0.45 eV, which makes the least direct gap 1.54 eV, as in HSE06. That is also its band gap.", "The transition across r²SCAN+rVV10's least direct gap, at Γ, is weak: its Kane energy 2|p|²/m is 0.31 eV, as a mean over polarisations. The first transition at that point whose mean Kane energy is 1 eV or more lies 1.44 eV higher.", "Some polarisation reaches 1 per μm at 1.58 eV, and at 2.21 eV all of them do, a spread of 0.63 eV. The first polarisation lies along b and the last at 24° from c, 90° apart.", "Up to 9 eV, the mean ε₂, smoothed by 0.1 eV, has a peak of 5.9 at 6.3 eV.", "Light of 589 nm lies above the direct gap, so the index there is the real part of a complex one, which we haven't tested and which can change fast with the wavelength. The mean index rises by 0.1269 from 656 to 486 nm, for an Abbe number of 12.1, which doesn't count, since the crystal absorbs at or near those wavelengths.", "Sunlight (AM1.5G) offers 27.7 mA/cm² above the band gap of 1.54 eV, of which a film 500 nm thick on a mirror, with no reflection at its front, absorbs 21.2. With only the radiative loss of a perfect absorber with that gap, a film's efficiency would be 24.1%.", "The remaining notes are on the crystal's structure and ground state.", "At its size, the gap in r²SCAN+rVV10 is typically 20 to 40% too narrow, by our tests, and can be under half the real one."]}, "run_times": {"this_property": ["HSE06 single point with band energies (8 atoms, 54 k-points, bands at 5 k-points): 27 s on 16 vCPUs (Intel Xeon).", "r²SCAN+rVV10 single point with independent-particle optics (8 atoms, 80 k-points, 106 bands, k·p interpolation between the k-points): 96 s on 4 vCPUs (Intel Xeon).", "r²SCAN+rVV10 single point with independent-particle optics (8 atoms, 80 k-points, 1 k-point for the optics, 34 empty bands): 44 s on 4 vCPUs (Intel Xeon).", "Together these used 17 vCPU-minutes."]}}